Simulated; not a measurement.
{"formula": "Na3La2AcSe6", "space_group": "C2/m", "property": "refractive index and optical absorption", "method": {"name": "r²SCAN+rVV10 by independent particles, moved to HSE06's gap, without excitons, local fields, phonons or spin–orbit coupling", "program": "dft", "known_error": "In our tests on 54 crystals with direct gaps over 1.2 eV, it missed the refractive index measured below the gap by 3% on average, while Abbe numbers were about a quarter too high, and absorption near the edge was often only half the measured."}, "notes": ["r²SCAN+rVV10 misplaces the f levels of La, so the transitions from or to them are unreliable.", "The onsets share the error of HSE06's gap. In our tests on 150 semiconductors to which it gave 1 to 4 eV, HSE06 missed the measured gap by 0.3 eV on average, and was up to about 1 eV too narrow in ionic ones.", "Coordinates of k are in the reciprocal axes of the conventional cell.", "The remaining notes are on the crystal's structure and ground state.", "The gap in r²SCAN+rVV10 is typically 20 to 30% too narrow, by our tests."], "values": {"refractive_index_at_long_wavelengths": 2.32, "electronic_permittivity": 5.41, "refractive_index_at_589_nm": 2.48, "refractive_index_at_589_nm_by_polarisation": {"perpendicular to the ab plane": 2.38, "along b": 2.52, "along a": 2.52}, "birefringence_at_long_wavelengths": 0.115, "birefringence_at_589_nm": 0.142, "abbe_number": 11, "onset_of_direct_absorption_at_1_per_μm_eV": 3.41, "onset_above_band_gap_eV": 0.52, "onset_of_direct_absorption_at_10_per_μm_eV": 3.49, "direct_absorption_at_589_nm_per_μm": 0, "efficiency_of_an_ideal_solar_cell_0.5_μm_thick_by_direct_absorption_percent": 1.4}, "structure": {"cell": {"a": 7.616, "b": 13.192, "c": 7.31, "beta": 110.34}, "sites": [["Na", "2a", 0, 0, 0], ["Na", "4g", 0, 0.3333, 0], ["La", "4h", 0, 0.1667, 0.5], ["Ac", "2d", 0, 0.5, 0.5], ["Se", "4i", 0.2412, 0, 0.7455], ["Se", "8j", 0.2483, 0.1703, 0.2561]], "relaxed_in": "r²SCAN+rVV10", "starting_structure": "a calculated one from the Alexandria database"}, "ground_state": {"method": "r²SCAN+rVV10", "program": "dft", "energy_above_hull_meV_per_atom": 2, "magnetic_order": "none"}, "notes_on_the_results": {"notes": ["Every transition is moved up by 0.43 eV, which makes the least direct gap 3.12 eV, as in HSE06. The band gap in HSE06 is 2.89 eV, and without phonons nothing is absorbed between the two.", "The transition across r²SCAN+rVV10's least direct gap, at the zone-boundary point k = (0.5, 0.5, −0.5), is forbidden or nearly so: its Kane energy 2|p|²/m is under 0.01 eV. The first transition at that point whose mean Kane energy is 1 eV or more lies 0.32 eV higher.", "The polarisations' onsets lie close together: their spread, from where one reaches 1 per μm to where all do, is 0.02 eV.", "Up to 10 eV, the mean ε₂, smoothed by 0.1 eV, has peaks of 7.0 at 4.0 eV, 6.6 at 4.6 eV and 9.0 at 6.6 eV.", "Sunlight (AM1.5G) offers 2.5 mA/cm² above the band gap of 2.89 eV, of which a film 500 nm thick on a mirror, with no reflection at its front, absorbs 0.6 by direct transitions. With only the radiative loss of a perfect absorber with that gap, a film's efficiency would be 1.4%.", "Spin–orbit coupling, which is left out, narrows the band gap by 0.09 eV, but hardly changes the least direct one."]}, "run_times": {"this_property": ["HSE06 single point with band energies (12 atoms, 30 k-points, bands at 6 k-points): 20 s on 32 vCPUs (AMD EPYC).", "r²SCAN+rVV10 single point with independent-particle optics, 2 runs (12 atoms, 60 k-points): 77 s (1 k-point for the optics, 63 empty bands) and 24 min (98 empty bands, k·p interpolation between the k-points) on 4 vCPUs (Intel Xeon).", "Together these used 1.9 vCPU-hours."]}}